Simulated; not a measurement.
{"formula": "FeAgZn2", "space_group": "R-3m", "property": "plasma frequency and Fermi velocity", "method": {"name": "r²SCAN", "program": "The DFT code and BoltzTraP2 26.3.1", "known_error": "In our tests on 28 metals, its plasma frequencies missed the measured ones by 13% in the median and were mostly too high, most of all in the magnets Fe and FeSn, at 1.7 and 2.6 times the measured."}, "notes": ["BoltzTraP2 interpolated the bands from 564 irreducible k-points. The sums over the Fermi surface are at 300 K, without spin–orbit coupling. The plasma frequency is Drude's, unscreened. All electrons are taken to have one mean free path λ, which isn't calculated. Correlations that make electrons heavier are left out.", "These are the figures of the magnetic order that is given, and can change much with that order.", "The remaining notes are on the crystal's structure and ground state.", "r²SCAN puts the magnetic metals Cr, Fe and Co too low in energy beside many of their compounds, so one that has been made can seem unstable, most of all where that element is among its competing phases.", "r²SCAN can give a metal moments that are too large, or that the real one lacks, and can choose the wrong order."], "structure": {"cell": {"a": 2.744, "c": 26.344}, "sites": [["Fe", "3a", 0, 0, 0], ["Ag", "3b", 0, 0, 0.5], ["Zn", "6c", 0, 0, 0.2548]], "relaxed_in": "r²SCAN", "starting_structure": "a calculated one from the Alexandria database"}, "values": {"plasma_frequency_eV": 4.51, "rms_fermi_velocity_1e5_m_per_s": 5.33, "resistivity_times_mean_free_path_1e-16_ohm_m2": 14.5, "lowest_plasma_frequency_eV": 2.86, "highest_plasma_frequency_eV": 5.14, "resistivity_times_mean_free_path_along_best_axis_1e-16_ohm_m2": 11.3, "resistivity_times_mean_free_path_along_worst_axis_1e-16_ohm_m2": 32.9}, "ground_state": {"method": "r²SCAN", "program": "dft", "energy_above_hull_meV_per_atom": 88, "magnetic_order": "antiferromagnetic"}, "notes_on_the_results": {"notes": ["The plasma frequency is 5.14 eV in the ab plane and 2.86 along c, with a root mean square of 4.51. On their own k-mesh, these sums have 0.39 states per eV and atom at the Fermi level.", "The resistivity times λ is 11.3 × 10⁻¹⁶ Ω m² in the ab plane and 32.9 along c, with a harmonic mean of 14.5."]}, "run_times": {"this_property": ["r²SCAN single point with band energies, 5 runs (8 atoms, 1,728 k-points, spin-polarised): from 25 s (bands at 564 k-points) to 50 s (bands at 320 k-points) on 16 vCPUs (Intel Xeon), summing to 2.7 min.", "BoltzTraP2, band interpolation and Boltzmann transport, 3 runs (8 atoms, 14 bands): from 12 s (80 irreducible k-points) to 14 s (169 irreducible k-points) on 4 vCPUs (AMD EPYC), summing to 39 s.", "Together these used 46 vCPU-minutes."]}}